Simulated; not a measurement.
{"property": "capture of carriers at a defect's level", "host": "4H-SiC", "formula": "SiC", "space_group": "P6_3mc", "defect": "Al on a site of C", "symbol": "Al_C", "level": "(+1/0)", "lies_on": "the hexagonal site of C", "series": ["Capture at the levels of Al_C in 4H-SiC", "Capture at the (+1/0) level of Al_C in 4H-SiC, alone and with a neighbouring defect", "Capture at the (+1/0) level of defects on a site of C in 4H-SiC", "Capture at the (+1/0) level of Al on a group-IV site, in several hosts"], "method": "Every value is calculated by DFT, and not measured, in our plane-wave PAW DFT code. Each is under its method's name: the screened hybrid HSE06; DD-r²SCAN, which is r²SCAN with a share of 1/ε∞ = 0.151 of unscreened exact exchange; the middle-range hybrid HISS; or plain r²SCAN, whose gap is too narrow. The cell has 160 sites, on r²SCAN's lattice, with a shifted 2×2×2 k-mesh and smooth cutoffs centred on 390 eV (HSE06, DD-r²SCAN, HISS and r²SCAN). Each charge's start came from a search of many sites, shapes and spins in r²SCAN and HSE06. HSE06 relaxed those starts. To find two states that a downhill path joins, one charge's structure is then given the other charge and relaxed. Each method relaxed both states at those spins, and followed each along the line through the minima, with closed shells kept unpolarised. Lower electronic states were searched for at both minima's structures, and not at the other points. The points take a looser SCF tolerance than the default, which moved a test's energy by under 0.2 meV. Where the carrier leaves its orbital on the defect, the difference of the two curves is extended as a straight line. Levels have Kumagai and Oba's correction (Phys. Rev. B 89, 195205), and count from that method's own band edges. The ions beyond the cell are added, as a second vibration that a point charge displaces, to the relaxation energies, Huang–Rhys factors, light, barriers and cross-sections. Cross-sections follow Alkauskas, Yan and Van de Walle (Phys. Rev. B 90, 075202), on each method's anharmonic curves. All take HSE06's electron–phonon coupling with the bands within 26 meV of the edge, uncorrected for the cell's charge, and a point charge's Sommerfeld factor at HSE06's harmonic mean mass. That analysis is by our own code. There is no spin–orbit coupling, dispersion term, vibrational entropy or narrowing of the gap by vibrations.", "lab_check": {"result": "This kind missed most of the marks that were set before it was compared with measurements. Only its levels passed. The figures are HSE06's, mostly for Si, Ge and GaN, and no gate oxide or silicon nitride was checked.", "levels": "Passed in HSE06 and DD-r²SCAN, and missed in the other two. 55 of 57 were found, and missed by 0.13 eV on average (10% of the gap), and by up to 0.67. DD-r²SCAN's missed by 0.13, HISS's by 0.18 and r²SCAN's by 0.28. Differences within a host missed by 0.14 eV, which is 90% of their mean size, though those over 0.2 eV had the right sign in 93% of pairs. The only three in oxides (Ga₂O₃ and ZnO) were all about 0.4 eV too shallow (34 to 71% of their depth). HSE06's gaps of GaN and AlN are 8% too narrow, and the other hybrids' 5 to 16% too wide. Oxides' gaps may be further off.", "relaxation_energies": "Missed. 20 were too large by 0.17 eV on average (53% of the measured mean), as an offset and not a factor, and the other hybrids' were larger still. In GaN about 0.07 eV of that comes from how the measured ones are defined. Changes within a host were good to 28%, and those over 0.1 eV had the right sign in 96% of pairs. Ten phonon energies were 37% too low, largely as they leave out the ions beyond the cell.", "light": "Missed. All 16 energies were too low, by 0.45 eV on average (17%; DD-r²SCAN's missed by 12% and HISS's by 11%) and by up to 1.3 in ZnO, though changes over 0.2 eV within a host all had the right sign. Ten widths in GaN were within 11% on average, but their order was unreliable.", "cross_sections": "Missed badly. 30 of 44 got a value. The 16 that release under three times their relaxation energy were off by a median factor of 10, and by up to 10⁵. The other 14 were off by a median factor of about 6,000, and by up to 10¹⁰ or more, nearly all too low, as were all 7 at attractive centres.", "barriers": "Missed. The cross-sections' own had a value for only 11, which missed by 0.02 eV on average, or as much as their size. Of the 16 classical barriers on the curves, 8 were under 0.1 eV, and the rest were 0.12 to 2.3 eV. So a high barrier or a small cross-section here doesn't show that the real capture is slow."}, "known_error": "A random sample, of 69 levels of 25 defects, was repeated in HSE06 in a cell about twice as large, at one k-point. In gaps over 2 eV the levels moved by 0.3% of the gap on average, the relaxation energies by 1.5% of their mean and the barriers by 5% of theirs. In narrower gaps those were 1.3%, 7% and 27%, the last mostly in a few cases. Cross-sections typically moved under twofold, but at worst by over 10⁵ (in Ge). By the later, fuller set of those repeats, about one in nine distances between the minima, and one in seven Huang–Rhys factors, moved by 10% or more. Searching 26 crossings in all coordinates changed their barriers by about 20% of their mean, and lowered 5 by over 0.1 eV. In a small cell, VASP's HSE06 repeated 172 sums of the two relaxation energies to 0.3% of their mean in the wider gaps, and to 0.5% in the narrower. In one more it ended in another electronic state, and was 55% higher. A barrier that rests on an extended curve is rough. Searching 47 defects again, with three times the random moves, found a state that was over 0.1 eV lower at 5 of their 154 stable charges (3%), all in oxides.", "definitions": "Q is the mass-weighted distance along the straight line from the higher charge's minimum (x = 0) to the lower's (x = 1). A charge's relaxation energy is its energy at the other's structure above its own minimum. Its phonon energy is from the cell's curvature along Q about that minimum, and its Huang–Rhys factor counts the phonons in its relaxation. A barrier on the curves is the least classical energy at which the two states meet, with the carrier at its band's edge. Tunnelling or a crossing off the line can make a real activation energy far lower, and a repulsive centre's field adds to it. Marcus's is (released − λ)²/4λ, for the mean relaxation energy λ, where the two are within twofold. A capture is inverted if it releases more than the final charge's relaxation energy. Light's energies are vertical ones, between the level and that band's edge. They're given where they lie in the gap and both charges keep the carrier on the defect, and don't show that it glows. A width is at half height, for a Gaussian. It takes one vibration along the line for all those in the cell, and so is narrower than they would give wherever soft and stiff ones both take part. A cross-section is for direct capture by many phonons alone, into one final structure, and is the coefficient over √(3kT/m), with the density-of-states mass. It leaves out capture through excited or hydrogen-like states, other vibrations, Auger capture and light, so a real one can be far larger. The carrier is taken to be in its band, though many oxides trap holes by themselves. A host's atom between the sites, with an empty site beside it, has sometimes just swung aside by about 1 Å, with its bonds whole. A small v is a vacancy.", "notes_with_values_in_HSE06_unless_they_name_another_method": ["Some of these results are doubtful; see the notes after them."], "band_gap_eV": {"HSE06": 3.14, "DD-r²SCAN": 3.5, "HISS": 3.68, "r²SCAN": 2.61}, "level_above_valence_band_eV": {"HSE06": 1.34, "DD-r²SCAN": 1.48, "HISS": 1.59, "r²SCAN": 1.0}, "distance_between_the_minima_u½Å": {"HSE06": 0.86, "DD-r²SCAN": 0.84, "HISS": 0.88, "r²SCAN": 0.81}, "longest_move_of_an_atom_Å": {"HSE06": 0.08, "DD-r²SCAN": 0.07, "HISS": 0.07, "r²SCAN": 0.07}, "part_of_each_relaxation_energy_from_ions_beyond_the_cell_eV": 0.09, "states": [{"charge": 1, "net_spin_μB": 2, "structure_in_HSE06": "One Al lies on a 4-fold site of C, with 4 Si at 2.20 to 2.27 Å.", "relaxation_energy_eV": {"HSE06": 0.37, "DD-r²SCAN": 0.38, "HISS": 0.42, "r²SCAN": 0.34}, "phonon_energy_meV": {"HSE06": 56, "DD-r²SCAN": 58, "HISS": 59, "r²SCAN": 57}, "Huang_Rhys_factor": {"HSE06": 5.8, "DD-r²SCAN": 5.7, "HISS": 6.3, "r²SCAN": 5.2}}, {"charge": 0, "net_spin_μB": 1, "structure_in_HSE06": "One Al lies on a 4-fold site of C, with 4 Si at 2.19 to 2.25 Å.", "relaxation_energy_eV": {"HSE06": 0.38, "DD-r²SCAN": 0.39, "HISS": 0.43, "r²SCAN": 0.35}, "phonon_energy_meV": {"HSE06": 59, "DD-r²SCAN": 61, "HISS": 63, "r²SCAN": 59}, "Huang_Rhys_factor": {"HSE06": 5.7, "DD-r²SCAN": 5.7, "HISS": 6.2, "r²SCAN": 5.2}}], "electron_capture": {"reaction": "Al_C(+1) + e⁻ → Al_C(0)", "centre": "attractive", "energy_released_eV": {"HSE06": 1.8, "DD-r²SCAN": 2.02, "HISS": 2.09, "r²SCAN": 1.61}, "barrier_rests_on_an_extended_curve_in": "HSE06, DD-r²SCAN, HISS and r²SCAN", "Marcus's_barrier_eV": {"HSE06": 1.35, "DD-r²SCAN": 1.73, "HISS": 1.62, "r²SCAN": 1.14}, "emitted_light_eV": {"HSE06": 1.42, "DD-r²SCAN": 1.63, "HISS": 1.66, "r²SCAN": 1.25}, "its_width_at_0_K_eV": {"HSE06": 0.37, "DD-r²SCAN": 0.39, "r²SCAN": 0.37}, "absorbed_light_that_frees_the_carrier_eV": {"HSE06": 2.18, "DD-r²SCAN": 2.4, "HISS": 2.51, "r²SCAN": 1.95}, "doubts_on_the_cross_section": "In HSE06 the capture releases over three times its relaxation energy, where one vibration gives far too little, and other routes usually take over. An attractive centre often captures much faster through its hydrogen-like states.", "direct_multiphonon_cross_section_at_300_K_cm²": {"HSE06": 1.8e-23, "DD-r²SCAN": 1e-24, "HISS": 3.3e-24, "r²SCAN": 3.6e-22}, "its_range_among_the_hybrids_in_decades": 1.3, "in_HSE06": {"coupling_eV_per_u½Å": 0.0053, "coupling_taken_at": "Al_C(0)", "Sommerfeld_factor_at_300_K": 9.5, "coefficient_at_300_K_cm³_per_s": 3.6e-16, "cross_section_cm²": {"150 K": 1.6e-23, "450 K": 4.7e-23}, "its_activation_energy_near_300_K_eV": 0.04}}, "hole_capture": {"reaction": "Al_C(0) + h⁺ → Al_C(+1)", "centre": "neutral", "energy_released_eV": {"HSE06": 1.34, "DD-r²SCAN": 1.48, "HISS": 1.59, "r²SCAN": 1.0}, "barrier_rests_on_an_extended_curve_in": "HSE06, DD-r²SCAN, HISS and r²SCAN", "Marcus's_barrier_eV": {"HSE06": 0.61, "DD-r²SCAN": 0.77, "HISS": 0.79, "r²SCAN": 0.31}, "emitted_light_eV": {"HSE06": 0.96, "DD-r²SCAN": 1.1, "HISS": 1.17, "r²SCAN": 0.66}, "its_width_at_0_K_eV": {"HSE06": 0.38, "DD-r²SCAN": 0.39, "HISS": 0.41, "r²SCAN": 0.37}, "absorbed_light_that_frees_the_carrier_eV": {"HSE06": 1.72, "DD-r²SCAN": 1.87, "HISS": 2.02, "r²SCAN": 1.35}, "doubts_on_the_cross_section": "In HSE06 the capture releases over three times its relaxation energy, where one vibration gives far too little, and other routes usually take over.", "direct_multiphonon_cross_section_at_300_K_cm²": {"HSE06": 1.1e-18, "DD-r²SCAN": 1.7e-19, "HISS": 1e-19, "r²SCAN": 5.4e-17}, "its_range_among_the_hybrids_in_decades": 1.0, "in_HSE06": {"coupling_eV_per_u½Å": 0.045, "coupling_taken_at": "Al_C(+1)", "Sommerfeld_factor_at_300_K": 1.0, "coefficient_at_300_K_cm³_per_s": 1e-11, "cross_section_cm²": {"150 K": 9.3e-19, "450 K": 2e-18}, "its_activation_energy_near_300_K_eV": 0.02}}, "agreement_between_methods": {"the_level_lies": {"in the gap's lower half": "HSE06, DD-r²SCAN, HISS and r²SCAN"}, "the_lower_barrier_on_the_curves_is": {"the hole's": "HSE06, DD-r²SCAN, HISS and r²SCAN"}, "the_electron's_capture_is": {"inverted": "HSE06, DD-r²SCAN, HISS and r²SCAN"}, "the_hole's_capture_is": {"inverted": "HSE06, DD-r²SCAN, HISS and r²SCAN"}, "range_of_λ_among_the_hybrids_as_percent_of_its_mean": 13}, "atoms_in_HSE06": {"orbital_that_takes_the_carrier": "By Löwdin's projections at x = 0.5 and one k-point, which can make like atoms differ, it has 25% on Al1 (mostly p), 21% on Si4 (mostly p), 9% on Si3 (mostly p) and 5% on C2 (mostly p), and 8% on the half of the atoms that is furthest from the defect.", "bonds_and_near_distances_that_change_most_Å_from_+1_to_0": ["Si4–Al1 2.269 → 2.186", "Si3–Al1 2.266 → 2.219", "Si5–C2 1.890 → 1.846", "Si6–C3 1.889 → 1.853", "Si4–C5 1.842 → 1.878", "C1–Si3 1.857 → 1.891"], "columns": "atom | place at x = 0, in Å from the defect's middle | move to x = 1, in Å | moments at x = 0 and 1, in μB | Bader charges likewise", "nearest_atoms": ["Al1 | 0.00 0.00 0.00 | -0.04 -0.01 0.03 | 0.42 0.21 | 1.85 1.93", "Si1 | 0.00 0.00 -2.20 | 0.00 0.00 0.03 | 0.02 0.01 | 1.51 1.51", "Si2 | 1.82 -1.04 0.85 | 0.00 0.05 -0.02 | 0.22 0.21 | 1.85 1.84", "Si3 | 0.01 2.10 0.85 | 0.06 -0.04 -0.03 | 0.22 0.12 | 1.85 1.67", "Si4 | -1.82 -1.05 0.84 | 0.04 0.00 -0.04 | 0.23 0.02 | 1.87 1.50", "C1 | -1.55 2.71 0.05 | 0.02 -0.01 0.01 | 0.06 0.05 | -2.82 -2.82", "C2 | -1.56 -2.71 0.05 | -0.04 -0.05 0.00 | 0.06 0.00 | -2.82 -2.86", "C3 | -3.13 0.00 0.05 | -0.04 -0.01 0.00 | 0.06 0.01 | -2.82 -2.85", "C4 | 1.57 2.71 0.05 | 0.04 0.05 0.00 | 0.06 0.01 | -2.82 -2.86", "C5 | -1.57 -0.91 2.66 | -0.02 -0.01 0.01 | 0.03 0.00 | -2.86 -2.87", "Si5 | -3.11 -3.59 0.68 | -0.01 -0.01 0.00 | 0.02 0.00 | 2.86 2.88", "Si6 | -4.67 -0.90 0.68 | 0.00 0.00 0.00 | 0.02 0.00 | 2.87 2.88"]}, "curves_in_HSE06": {"columns": "x | Q in u½Å | the cell's energy in eV above its own minimum, of Al_C(+1) | of Al_C(0). Brackets mark a point that the curve leaves out, as one charge's electrons are changing their state there or before it, and a dash one that wasn't obtained.", "points": ["-3.20 | -2.74 | 2.568 | –", "-2.30 | -1.97 | 1.384 | –", "-1.48 | -1.27 | 0.591 | –", "-0.70 | -0.60 | 0.137 | (0.603)", "0.00 | 0.00 | 0.000 | 0.293", "0.25 | 0.21 | 0.018 | 0.168", "0.50 | 0.43 | 0.071 | 0.075", "0.75 | 0.64 | 0.160 | 0.019", "1.00 | 0.86 | 0.284 | 0.000", "2.38 | 2.04 | – | 0.608", "3.07 | 2.63 | – | 1.407", "3.79 | 3.25 | – | 2.606"]}, "host_crystal": {"primitive_cell_Å": ["3.0779 0.0000 0.0000", "-1.5390 2.6655 0.0000", "0.0000 0.0000 10.0772"], "supercell_matrix": [[0, 4, 0], [2, -1, -1], [-5, -2, 0]], "nearest_image_Å": 12.3, "means_over_directions_in_r²SCAN": {"optical_permittivity": 6.64, "static_permittivity": 10.0, "mean_longitudinal_optical_phonon_meV": 121}, "masses_of_one_band_and_valley_in_HSE06": {"electron": {"density_of_states": 0.35, "harmonic_mean": 0.34}, "hole": {"density_of_states": 1.6, "harmonic_mean": 0.68}}}, "notes_on_the_results": {"notes_with_values_in_HSE06_unless_they_name_another_method": ["The search for starts, in HSE06 or r²SCAN, met a state well under its own lowest Al_C(+1), at this charge or another, in which the host had rearranged further or another defect had formed. That state wasn't taken as a start.", "In the search for starts Al_C(+1) had another spin within 0.1 eV, so its spin is undecided.", "The search for starts, in HSE06 or r²SCAN, met a state well under its own lowest Al_C(0), at this charge or another, in which the host had rearranged further or another defect had formed. That state wasn't taken as a start.", "In HISS the carrier changes its orbital on the defect between the minima. The curves keep to one orbital, so barriers beyond that change are less sure."]}, "run_times": ["HSE06 relaxation and search for lower electronic states in our DFT code, 3 runs (160 atoms): 26 to 35 s each on one H100.", "HSE06 in our DFT code: both charges' relaxations, the points of both curves, and the searches for lower electronic states (160 atoms): 212 s on one H100.", "HSE06 relaxation of the perfect supercell, and band edges in the primitive cell, in our DFT code (160 atoms): 12 s on one H200.", "HSE06 electron–phonon couplings with the band edges in our DFT code (160 atoms): 206 s on one H100.", "DD-r²SCAN in our DFT code: both charges' relaxations, the points of both curves, and the searches for lower electronic states (160 atoms): 304 s on one H100.", "DD-r²SCAN relaxation of the perfect supercell, and band edges in the primitive cell, in our DFT code (160 atoms): 15 s on one H100.", "HISS in our DFT code: both charges' relaxations, the points of both curves, and the searches for lower electronic states (160 atoms): 256 s on one H100.", "HISS relaxation of the perfect supercell, and band edges in the primitive cell, in our DFT code (160 atoms): 33 s on one H200.", "r²SCAN in our DFT code: both charges' relaxations, the points of both curves, and the searches for lower electronic states (160 atoms): 834 s on 32 vCPUs (AMD EPYC).", "r²SCAN relaxation of the perfect supercell, and band edges in the primitive cell, in our DFT code (160 atoms): 17 s on 32 vCPUs (AMD EPYC)."]}